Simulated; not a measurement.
{"material": "amorphous Ta₀.₇Ga₀.₃O₂.₂ on Si", "family": "amorphous insulators on silicon, germanium and other cubic channels", "design": {"channel": "Si", "host": "Ta", "guest": "Ga", "share": 0.3, "nitrogen": 0}, "what": "one cell of amorphous Ta₀.₇Ga₀.₃O₂.₂", "formula": "Ga9Ta21O66", "method": "Quenched from the melt with the learned potential PET-MAD, which also gave the vibrations, and relaxed with its cell in r²SCAN (our DFT code). The gap with vibrations is from one snapshot, so its difference from the gap at rest is noisy. A gap is at Γ. It passes over one filled level for every 20 anions, and up to as many empty ones that are spread over fewer than ten atoms. The optical permittivity is from r²SCAN in VASP.", "check_against_measurements": {"summary": "This method failed its check, against internal photoemission from one group on 12 channels and photoemission from seven groups on silicon. Between channels, a change in the insulator's conduction edge over the channel's valence edge was 0.68 eV off (root mean square), where 0.5 was allowed and predicting no change gives 0.70. A change of insulator was 0.69 eV off for electrons, against 0.64, and 0.87 for holes, against 0.92. Without silica, both were about twice as far off as predicting no change. Against internal photoemission, the conduction edges of insulators other than silica lay 0.5 eV too low on silicon, on average, and 0.5 eV too high on germanium. Barriers for holes were 0.7 eV too high on average, and Al₂O₃'s and HfO₂'s on silicon 0.9 to 2.3 eV too high. Nine of the alloy channels weren't compared, SiGe among them. The channel's gap, which the barrier for electrons subtracts, is unchecked, as are the density, the permittivity and the bonds.", "properties": {}}, "caveats": ["By our own rule, a cell is partly crystallised if its cations' strongest Bragg peak is over half a perfect crystal's. Glassy ones have 0.15 to 0.4 of it, and some lie between.", "The hybrid's gaps of these glasses can miss those of real films by about 2 eV either way. Silica's is 9.9 eV against a measured 8.9 (Afanas'ev and Stesmans, 2000)."], "quench_ps": 14.1, "partly_crystallised": false, "density_g_cm3": 6.311, "optical_permittivity_zz": 3.572, "gap_ev": {"r2scan": 3.912, "hse06": 4.987, "dielectric_dependent_pbe0": 6.033, "dielectric_dependent_pbe0_with_vibrations": 5.903}, "cations": {"Ga": {"anions_around": 4.333, "median_bond_angstrom": 1.878}, "Ta": {"anions_around": 5.476, "median_bond_angstrom": 1.95}}, "largest_force_left_ev_angstrom": 0.054, "structure_from_learned_potential": {"lattice_angstrom": [[11.357, 0.0, 0.0], [0.0, 11.357, 0.0], [0.0, 0.0, 11.357]], "sites_fractional": [["Ta", 0.1368, 0.3601, 0.8323], ["O", 0.9125, 0.1247, 0.1326], ["Ta", 0.3694, 0.7466, 0.1903], ["O", 0.444, 0.1947, 0.326], ["O", 0.9255, 0.7879, 0.5066], ["O", 0.9192, 0.645, 0.7773], ["Ta", 0.5701, 0.3794, 0.6851], ["Ga", 0.5659, 0.2873, 0.3773], ["Ta", 0.0896, 0.3244, 0.3623], ["Ta", 0.8616, 0.4932, 0.709], ["Ta", 0.9276, 0.5271, 0.2068], ["Ta", 0.3733, 0.6788, 0.4575], ["Ta", 0.8595, 0.9356, 0.4666], ["O", 0.5004, 0.3296, 0.5281], ["O", 0.8282, 0.9212, 0.9778], ["O", 0.6851, 0.7993, 0.7267], ["O", 0.7566, 0.3832, 0.6154], ["O", 0.5762, 0.4771, 0.0324], ["Ga", 0.049, 0.036, 0.6466], ["O", 0.5831, 0.1044, 0.0234], ["O", 0.7675, 0.4835, 0.85], ["O", 0.6984, 0.0275, 0.8119], ["O", 0.8, 0.2322, 0.9541], ["O", 0.5493, 0.8781, 0.9347], ["O", 0.5255, 0.7227, 0.5323], ["O", 0.0468, 0.5671, 0.1062], ["Ta", 0.9119, 0.2752, 0.0585], ["O", 0.574, 0.5401, 0.7132], ["O", 0.8887, 0.9673, 0.3108], ["Ta", 0.7203, 0.5481, 0.9966], ["O", 0.1515, 0.0061, 0.5162], ["O", 0.2967, 0.775, 0.3391], ["O", 0.3291, 0.1476, 0.6177], ["O", 0.5596, 0.4138, 0.2746], ["O", 0.7119, 0.2382, 0.4005], ["Ta", 0.8834, 0.9595, 0.1324], ["O", 0.5355, 0.8079, 0.3194], ["O", 0.5418, 0.6677, 0.1443], ["O", 0.1431, 0.6521, 0.6649], ["O", 0.405, 0.0909, 0.8678], ["Ta", 0.3293, 0.3011, 0.5855], ["O", 0.1771, 0.4991, 0.902], ["O", 0.8412, 0.477, 0.3715], ["O", 0.4158, 0.5952, 0.3066], ["Ga", 0.1515, 0.8842, 0.0214], ["O", 0.7122, 0.7001, 0.9477], ["O", 0.0379, 0.3042, 0.9655], ["Ga", 0.8163, 0.3367, 0.4622], ["O", 0.6168, 0.2772, 0.7982], ["O", 0.3603, 0.3664, 0.1496], ["Ta", 0.2962, 0.9638, 0.5767], ["O", 0.9865, 0.3602, 0.2208], ["O", 0.8359, 0.4322, 0.0769], ["O", 0.445, 0.9838, 0.5016], ["O", 0.3047, 0.7968, 0.558], ["O", 0.02, 0.8892, 0.7201], ["O", 0.121, 0.7434, 0.9195], ["Ta", 0.6986, 0.8754, 0.8721], ["O", 0.9785, 0.3939, 0.7591], ["O", 0.7785, 0.6164, 0.1573], ["O", 0.97, 0.2773, 0.4604], ["O", 0.9118, 0.0521, 0.5649], ["Ta", 0.876, 0.631, 0.4549], ["O", 0.2207, 0.7641, 0.115], ["Ta", 0.6659, 0.7412, 0.2348], ["Ta", 0.4501, 0.0026, 0.0012], ["O", 0.1078, 0.0322, 0.9586], ["O", 0.1107, 0.1444, 0.7446], ["Ga", 0.6658, 0.1599, 0.8976], ["O", 0.7368, 0.6997, 0.3773], ["O", 0.9701, 0.5339, 0.5682], ["Ga", 0.632, 0.6746, 0.6472], ["O", 0.1884, 0.3849, 0.6589], ["Ga", 0.1432, 0.5207, 0.5645], ["Ga", 0.5541, 0.8798, 0.4636], ["O", 0.7689, 0.6096, 0.5915], ["O", 0.3059, 0.5482, 0.524], ["Ta", 0.23, 0.0777, 0.8569], ["O", 0.348, 0.1073, 0.1058], ["O", 0.9618, 0.6544, 0.3107], ["O", 0.3366, 0.5911, 0.0913], ["O", 0.1661, 0.2141, 0.2505], ["O", 0.4266, 0.8877, 0.1358], ["O", 0.2947, 0.9321, 0.9543], ["Ta", 0.3275, 0.2191, 0.2152], ["O", 0.1124, 0.4806, 0.4], ["O", 0.4101, 0.3676, 0.7225], ["O", 0.7005, 0.9296, 0.4885], ["Ta", 0.0534, 0.7383, 0.7664], ["Ta", 0.469, 0.4968, 0.1673], ["Ga", 0.1817, 0.6165, 0.0254], ["O", 0.246, 0.251, 0.8839], ["O", 0.7347, 0.873, 0.176], ["O", 0.0195, 0.8803, 0.1231], ["O", 0.2561, 0.9573, 0.7344], ["O", 0.2438, 0.3003, 0.4418]]}, "structure_after_r2scan": {"lattice_angstrom": [[11.461, -0.131, 0.016], [-0.131, 11.091, -0.1], [0.016, -0.1, 11.353]], "sites_fractional": [["Ta", 0.1362, 0.3497, 0.8214], ["O", 0.9094, 0.1265, 0.1307], ["Ta", 0.3691, 0.7394, 0.1901], ["O", 0.4458, 0.1819, 0.3329], ["O", 0.921, 0.7938, 0.5088], ["O", 0.9218, 0.6464, 0.7765], ["Ta", 0.5694, 0.3788, 0.6809], ["Ga", 0.5701, 0.2794, 0.3719], ["Ta", 0.0844, 0.3209, 0.3503], ["Ta", 0.8615, 0.4895, 0.7094], ["Ta", 0.9261, 0.5319, 0.2051], ["Ta", 0.3772, 0.6761, 0.4565], ["Ta", 0.8633, 0.9456, 0.4704], ["O", 0.5057, 0.3408, 0.5176], ["O", 0.8218, 0.92, 0.9876], ["O", 0.6857, 0.8045, 0.7288], ["O", 0.7556, 0.378, 0.6118], ["O", 0.573, 0.4679, 0.0278], ["Ga", 0.0526, 0.0436, 0.6521], ["O", 0.5809, 0.1142, 0.0334], ["O", 0.7724, 0.4794, 0.8522], ["O", 0.6947, 0.0308, 0.8181], ["O", 0.7969, 0.2325, 0.9482], ["O", 0.547, 0.8802, 0.9431], ["O", 0.5257, 0.7219, 0.5385], ["O", 0.046, 0.5715, 0.1052], ["Ta", 0.9108, 0.275, 0.05], ["O", 0.5799, 0.5399, 0.7214], ["O", 0.9026, 0.9774, 0.3169], ["Ta", 0.7168, 0.5449, 0.9975], ["O", 0.1495, 0.0059, 0.5206], ["O", 0.2934, 0.7618, 0.3372], ["O", 0.3221, 0.1618, 0.5948], ["O", 0.5639, 0.4037, 0.2649], ["O", 0.7136, 0.2284, 0.3961], ["Ta", 0.8856, 0.9578, 0.1399], ["O", 0.5296, 0.8029, 0.3288], ["O", 0.5406, 0.6634, 0.1451], ["O", 0.1442, 0.6566, 0.658], ["O", 0.4107, 0.0984, 0.8787], ["Ta", 0.3298, 0.3193, 0.5652], ["O", 0.171, 0.4973, 0.8922], ["O", 0.8434, 0.473, 0.3673], ["O", 0.4185, 0.586, 0.3056], ["Ga", 0.1541, 0.8841, 0.0237], ["O", 0.7051, 0.6975, 0.9461], ["O", 0.0353, 0.2993, 0.9544], ["Ga", 0.8182, 0.3307, 0.4599], ["O", 0.6081, 0.278, 0.7972], ["O", 0.3515, 0.3588, 0.1643], ["Ta", 0.2979, 0.9707, 0.5749], ["O", 0.9886, 0.3619, 0.2136], ["O", 0.836, 0.4324, 0.0763], ["O", 0.452, 0.9905, 0.5122], ["O", 0.308, 0.7998, 0.5516], ["O", 0.0275, 0.8959, 0.7275], ["O", 0.1244, 0.7425, 0.9175], ["Ta", 0.6943, 0.8771, 0.8785], ["O", 0.9777, 0.3887, 0.7499], ["O", 0.7756, 0.6179, 0.1563], ["O", 0.97, 0.2724, 0.4534], ["O", 0.9136, 0.0611, 0.5781], ["Ta", 0.8726, 0.6311, 0.4568], ["O", 0.2235, 0.7611, 0.1128], ["Ta", 0.6616, 0.7373, 0.2437], ["Ta", 0.4497, 0.0063, 0.0147], ["O", 0.1151, 0.0345, 0.9598], ["O", 0.1192, 0.1571, 0.7499], ["Ga", 0.6557, 0.1658, 0.9008], ["O", 0.7275, 0.6862, 0.383], ["O", 0.9668, 0.534, 0.565], ["Ga", 0.6339, 0.675, 0.6494], ["O", 0.1854, 0.3831, 0.6448], ["Ga", 0.1387, 0.5227, 0.5573], ["Ga", 0.5565, 0.8831, 0.4715], ["O", 0.7691, 0.6095, 0.5943], ["O", 0.3091, 0.5405, 0.5217], ["Ta", 0.2401, 0.084, 0.864], ["O", 0.3446, 0.1059, 0.1195], ["O", 0.9521, 0.665, 0.3098], ["O", 0.3355, 0.5824, 0.0891], ["O", 0.1519, 0.1935, 0.2532], ["O", 0.4288, 0.8866, 0.1437], ["O", 0.2984, 0.9334, 0.9567], ["Ta", 0.3184, 0.2134, 0.2382], ["O", 0.1105, 0.4821, 0.3956], ["O", 0.408, 0.3719, 0.7095], ["O", 0.7047, 0.9331, 0.4834], ["Ta", 0.0572, 0.74, 0.7656], ["Ta", 0.4684, 0.4866, 0.1651], ["Ga", 0.1829, 0.6113, 0.0208], ["O", 0.2518, 0.26, 0.8919], ["O", 0.7377, 0.8727, 0.1945], ["O", 0.0199, 0.8795, 0.1206], ["O", 0.2658, 0.9681, 0.7332], ["O", 0.2555, 0.3085, 0.4099]]}, "run_times": ["r²SCAN and HSE06 on the channel's crystal in our DFT code (8 atoms): 26 s on 16 vCPUs (Intel Xeon).", "melt, quench and vibrations of the glass with PET-MAD, 6 runs (96 atoms): 1,334 to 1,470 s each on 4 vCPUs (AMD EPYC).", "r²SCAN relaxation of the glass in our DFT code, 6 runs (96 atoms): 262 to 1,346 s each on 16 vCPUs (Intel Xeon).", "levels of the glass in our DFT code, once with HSE06 and twice with dielectric-dependent PBE0, 6 runs (96 atoms): 199 to 404 s each on 16 vCPUs (AMD EPYC).", "melt and quench of the insulator on the channel with PET-MAD, 10 runs (219 atoms): 536 to 1,409 s each on 16 vCPUs (AMD EPYC, Intel Xeon).", "r²SCAN relaxation of the stack in our DFT code, 10 runs (219 atoms): 137 to 430 s each on 16 vCPUs (AMD EPYC, Intel Xeon)."]}